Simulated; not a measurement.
{"formula": "Cr3O5(OH)", "space_group": "Cm", "property": "relaxed structure and formation energy", "method": {"name": "r²SCAN+U (U = 1 eV on Cr)", "program": "dft", "known_error": "On oxides and halides with a U in our tests, it missed measured formation enthalpies by 0.03 eV per atom and volumes by 1% on average. Its competing phases and elements may have used any of our builds. Put on one zero, their energies agreed within 0.13 meV per atom in nine of ten, but about one magnetic run in fifty ended in another state."}, "notes": ["A learned potential took the relaxation's first steps, and DFT finished it. No distortion of lower symmetry was looked for, except any that an order of spins or orbitals brings, so the crystal may be unstable against one.", "The hull is built from a list of measured and predicted phases of these elements, in the same method. Most of those were relaxed by a learned potential and then loosely by DFT, which in a few left the potential's cell as it was.", "The energies of the metals with a U, and of O₂, F₂ and Cl₂, each have a shift that is fitted to measured formation enthalpies.", "A label such as Cr1 counts that element's sites, in the structure's order.", "The formation energy is relative to Cr's fitted energy, O₂'s fitted energy and H₂ molecules.", "Our list of phases has no other structure of this formula, so none was compared.", "r²SCAN+U can choose the wrong magnetic order, or give one to a crystal that really has none."], "caution": "Some of these results are doubtful; see the notes after them.", "structure": {"cell": {"a": 13.813, "b": 2.937, "c": 4.558, "beta": 92.02}, "sites": [["Cr", "2a", 0, 0, 0], ["Cr", "2a", 0.3049, 0, 0.0368], ["Cr", "2a", 0.6517, 0, 0.5189], ["O", "2a", 0.0887, 0, 0.7046], ["O", "2a", 0.2158, 0, 0.3327], ["O", "2a", 0.423, 0, 0.8255], ["O", "2a", 0.5581, 0, 0.2066], ["O", "2a", 0.7508, 0, 0.8305], ["O", "2a", 0.8799, 0, 0.2525], ["H", "2a", 0.885, 0, 0.4658]], "relaxed_in": "r²SCAN+U (U = 1 eV on Cr)", "before_relaxation": {"source": "a calculated one, made by putting other elements into a structure from the Materials Project or the Crystallography Open Database and relaxing it with the learned potential PET-OMat", "space_group": "Cm", "cell": {"a": 14, "b": 3.001, "c": 4.632, "beta": 91.81}, "sites": [["Cr", "2a", 0, 0, 0], ["Cr", "2a", 0.3049, 0, 0.0396], ["Cr", "2a", 0.6519, 0, 0.5217], ["O", "2a", 0.0873, 0, 0.7145], ["O", "2a", 0.2161, 0, 0.3302], ["O", "2a", 0.423, 0, 0.8261], ["O", "2a", 0.5533, 0, 0.2124], ["O", "2a", 0.7524, 0, 0.8315], ["O", "2a", 0.8796, 0, 0.2504], ["H", "2a", 0.8853, 0, 0.4628]]}}, "values": {"formation_energy_eV_per_atom": -2.012, "energy_above_hull_meV_per_atom": 3, "band_gap_eV": 0.0, "states_at_fermi_level_per_eV_per_atom": 0.17, "unenhanced_sommerfeld_coefficient_mJ_per_K2_per_mol_of_atoms": 0.4, "density_g_per_cm3": 4.55, "volume_Å3_per_atom": 9.24, "magnetic_order": "ferromagnetic", "kind_of_order_is_decided_in_this_method": true, "net_moment_μB_per_formula_unit": 7.0, "dimensions_of_bonding": 3, "is_polar": true, "nearest_neighbours_Å": {"O–H": 0.97, "Cr–O": 1.85}, "neighbours": {"Cr1, Cr2 and Cr3": "6 O at 1.85 to 2.05 Å [CrO₆ octahedron, uneven bonds, angles 78 to 102°]", "O1, O2, O4 and O5": "3 Cr at 1.85 to 1.94 Å", "O3": "3 Cr (1 at 1.92 and 2 at 1.96 Å)", "O6": "1 H at 0.97 Å and 3 Cr (2 at 2.03 and 1 at 2.05 Å)", "H": "1 O at 0.97 Å, facing 2 O at 2.25 Å (O–H···O 137°)"}, "shortest_distances_of_other_pairs_Å": {"Cr–Cr": 2.94}, "lowest_mixture_of_other_formulas": [{"formula": "CrO2", "space_group": "P4_2/mnm", "share_of_atoms": 0.6, "formation_energy_eV_per_atom": -2.077, "structure_is_from": "the Materials Project"}, {"formula": "CrO(OH)", "space_group": "Pmn2_1", "share_of_atoms": 0.4, "formation_energy_eV_per_atom": -1.921, "structure_is_from": "the Materials Project"}], "energy_above_that_mixture_meV_per_atom": 3}, "notes_on_the_results": {"notes": ["The states at the Fermi level are averaged over about 0.1 eV. Its bands overlap so little that this average may be what gives it most of them, so they and the Sommerfeld coefficient are only rough.", "Through their 6 O, Cr1 and Cr2 each share edges with 4 Cr, and corners with 4 Cr (Cr–O–Cr 129 to 130°). Through its 6 O, Cr3 shares edges with 2 Cr, and corners with 8 Cr (Cr–O–Cr 129 to 130°).", "Occupations of the d shells' natural orbitals, out of 1 for each spin, with U = 1 eV on Cr: Cr1, majority 0.97, 0.89, 0.80, 0.37, 0.36 and minority 0.28, 0.26, 0.11 × 2, 0.10; Cr2, majority 0.98, 0.94, 0.71, 0.38, 0.34 and minority 0.29, 0.26, 0.14, 0.12, 0.09; Cr3, majority 0.97, 0.88, 0.74, 0.40, 0.37 and minority 0.28 × 2, 0.12 × 2, 0.09.", "The electrons with a U may settle in several states, and this is the lowest that a search found in this cell.", "It has no gap, as the valence and conduction bands overlap, by at least 0.17 eV.", "The crystal comes out as a metal with its U, which suits insulators: a U favours moments, and an order of charges or orbitals that would open a gap can be missed."]}, "run_times": {"relaxation_and_ground_state": ["r²SCAN+U single point, 20 runs (10 atoms): from 5 s (60 k-points, spin-polarised, light settings) to 33 s (135 k-points, spin-polarised) on 4 vCPUs, summing to 7.0 min.", "r²SCAN+U single point, 27 runs (spin-polarised): from 12 s (10 atoms, 288 k-points, light settings) to 67 s (20 atoms, 144 k-points, light settings) on 16 vCPUs (Intel Xeon), summing to 11 min.", "r²SCAN+U search for the lowest filling of the orbitals, 2 runs (10 atoms, 35 k-points, spin-polarised, light settings): 10 to 17 s each on 4 vCPUs (Intel Xeon).", "r²SCAN+U relaxation, 7 runs (spin-polarised): from 34 s (10 atoms, 392 k-points, 7 steps) to 3.3 min (20 atoms, 245 k-points, 13 steps) on 16 vCPUs (Intel Xeon), summing to 12 min.", "r²SCAN+U single point with band energies, 7 runs (10 atoms, 972 k-points, spin-polarised): from 13 s (bands at 59 k-points) to 67 s (bands at 626 k-points) on 16 vCPUs, summing to 3.0 min.", "Together these used 7.3 vCPU-hours."]}}